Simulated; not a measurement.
{"formula": "Sc2TiCu", "space_group": "P4/mmm", "property": "orbital make-up of the electronic states", "method": {"name": "r²SCAN, with Löwdin's projections of the states", "program": "our DFT code", "known_error": "In our tests on 61 crystals, our DFT code and VASP agreed within 0.05 eV on a centre and 1 point on a share nine times in ten, but another choice of orbitals often changes a share by 10 to 60% of itself, and typically moves a centre by 0.1 eV, or by 0.3 for an early metal's d and 0.7 for a metal's p."}, "notes": ["Our DFT code projects the states on free atoms' orbitals, made orthogonal by Löwdin's method, and our own script averages over energy, so counts and shares are approximate.", "A shell's centre is the mean energy of the middle 80% of its filled states, over all its element's atoms, and its marks are the means around their 10% and 90% points. Its count includes its share of the bonds, so a formally empty shell has one too.", "Energies are from the Fermi level, and states are counted down to −12 eV, or −17 for Sc 3d and Ti 3d. A shell may have gaps between its marks, so its centre is a mean and needn't be a level. Weight in a distant band can pull a mark far out, and the centre too.", "Densities of states are of both spins, and are converged to about 5%, except beside narrow peaks and in dips. Those at the Fermi level are averaged over about 0.1 eV, so beside a steep edge they take in its tail.", "The rest of the states lies in shells that aren't named, such as most elements' outer s, or in no orbital, as between the atoms. Most metals' empty p shells aren't projected on, so their neighbours' counts and shares take in part of that weight.", "The d shell of Sc is wide enough to take in part of the neighbours' states, so its weight in the filled states and at the Fermi level can be too high.", "The remaining notes are on the crystal's structure and ground state.", "r²SCAN can give a metal moments that are too large, or that the real one lacks, and can choose the wrong order."], "values": {"filled_shells": {"Sc 3d": {"electrons_per_atom": 1.9, "centre_eV": -1.31, "lower_mark_eV": -3.5, "upper_mark_eV": -0.2}, "Ti 3d": {"electrons_per_atom": 2.9, "centre_eV": -0.76, "lower_mark_eV": -1.7, "upper_mark_eV": -0.3}, "Cu 3d": {"electrons_per_atom": 9.7, "centre_eV": -3.31, "lower_mark_eV": -3.7, "upper_mark_eV": -2.7}}, "states_at_the_fermi_level_per_eV_per_atom": 1.01, "mean_states_per_eV_per_atom_in_ranges_from_the_fermi_level": {"−1.5 to 0 eV": 1.08, "−0.3 to 0 eV": 0.98, "0 to 0.3 eV": 0.84, "0 to 1.5 eV": 1.0}, "shares_at_the_fermi_level_percent": {"Sc 3d": 46, "Ti 3d": 24, "Cu 3d": 4, "the rest": 25}, "states_at_the_fermi_level_per_eV_per_atom_of_its_element": {"Sc 3d": 0.93, "Ti 3d": 0.98, "Cu 3d": 0.16}}, "structure": {"cell": {"a": 3.162, "c": 7.662}, "sites": [["Sc", "2g", 0, 0, 0.2789], ["Ti", "1c", 0.5, 0.5, 0], ["Cu", "1d", 0.5, 0.5, 0.5]], "relaxed_in": "r²SCAN", "starting_structure": "a calculated one from the Alexandria database"}, "ground_state": {"method": "r²SCAN", "program": "our DFT code", "energy_above_hull_meV_per_atom": 98, "magnetic_order": "antiferromagnetic"}, "notes_on_the_results": {"notes": ["Within 1.5 eV of the Fermi level the density of states, per eV and atom and averaged over about 0.1 eV, is highest (1.69) at −0.55 eV. It stays above half of that from −1.18 to +0.18 eV. Within 1.5 eV of the Fermi level it is lowest (0.33) at +0.35 eV."]}, "run_times": {"this_property": ["Our DFT code, r²SCAN single point with density of states (8 atoms, 320 k-points, 2,025-point k-mesh for the density of states, spin-polarised): 23 s on 16 vCPUs (Intel Xeon)."]}}